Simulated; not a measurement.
{"formula": "PrCrB4", "space_group": "Pbam", "property": "magnetic moments under pressure", "method": {"name": "r²SCAN, from cells of slightly less and more volume with the shape and atoms relaxed, at 0 K", "program": "our DFT code", "known_error": "In our tests of r²SCAN on three strongly magnetic metals, the net moment's fall with pressure was within 12% of the measured one in two of them, but three times too small in YFe₂, and in 29 crystals whose d ln m/d ln V was 1 or more, another meta-GGA found no magnetic order in half, and typically differed by a factor of two in the rest; none of those tests used our PAW files with 4f in the core."}, "notes": ["The remaining notes are on the crystal's structure and ground state.", "Pr is calculated as trivalent, with its 4f electrons held in the core, so their moment and levels are left out. Its PAW file is pslibrary's, regenerated with an added f projector that was set by agreement with VASP.", "r²SCAN can give a metal moments that are too large, or that the real one lacks, and can choose the wrong order."], "structure": {"cell": {"a": 6.087, "b": 11.78, "c": 3.59}, "sites": [["Pr", "4g", 0.1216, 0.1518, 0], ["Cr", "4g", 0.124, 0.4181, 0], ["B", "4h", 0.0249, 0.6874, 0.5], ["B", "4h", 0.1108, 0.5449, 0.5], ["B", "4h", 0.1431, 0.9671, 0.5], ["B", "4h", 0.2242, 0.8178, 0.5]], "relaxed_in": "r²SCAN", "starting_structure": "a calculated one from the Materials Project"}, "values": {"log_moment_slope_with_log_volume": 1.74, "hydrostatic_bulk_modulus_GPa": 186}, "ground_state": {"method": "r²SCAN", "program": "our DFT code", "energy_above_hull_meV_per_atom": 0, "magnetic_order_without_4f_moments": "antiferromagnetic"}, "notes_on_the_results": {"notes": ["With 2% less and more volume (steps of 0.02 in ln V), and the shape and atoms relaxed, in the same magnetic order, the pressure changes by +3.88 and −3.57 GPa, which is a bulk modulus of 186 GPa. Each 1% of volume changes a by 0.31%, b by 0.31% and c by 0.38%.", "The integral of the spin density's size, which is 0.42 μB per atom, changes by −3.48% when squeezed and by +3.47% when stretched, so d ln m/d ln V is 1.74."]}, "run_times": {"this_property": ["Our DFT code, r²SCAN relaxation in a fixed cell, 6 runs (24 atoms, 360 k-points, spin-polarised): from 69 s (3 steps) to 2.0 min (4 steps) on 16 vCPUs (AMD EPYC), summing to 8.7 min."]}}